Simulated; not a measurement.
{"formula": "Mg2OS", "space_group": "Pmmn", "property": "electronic permittivity and Born charges", "method": {"name": "HSE06 perturbation theory, with the ions held, on the structure from r²SCAN", "program": "dft", "known_error": "In our tests of HSE06 on 19 crystals without moments, the electronic permittivity was typically 2% from the measured one, and at worst 35% too low."}, "notes": ["The indices and the reflectance, at normal incidence, hold well below the gap and above the vibrations, and the polarisability is by Clausius and Mossotti's relation. A single permittivity is a mean over directions, and the single index and the reflectance follow from the mean electronic permittivity. The principal indices are listed lowest first, and the birefringence is their spread.", "Tensors have x along a and y in the plane of a and b, and a Born tensor is that of the atom at its site's listed position, with a row for each direction of the field. An element's sites are numbered in the structure's order.", "The structure's stability wasn't tested in HSE06.", "The remaining notes are on the crystal's structure and ground state.", "The gap in r²SCAN is typically 20 to 30% too narrow, by our tests."], "structure": {"origin_choice": 2, "cell": {"a": 3.526, "b": 3.994, "c": 7.872}, "sites": [["Mg", "2a", 0.25, 0.25, 0.1596], ["Mg", "2b", 0.25, 0.75, 0.4419], ["O", "2a", 0.25, 0.25, 0.4185], ["S", "2a", 0.25, 0.25, 0.8363]], "relaxed_in": "r²SCAN", "starting_structure": "a calculated one from the Alexandria database"}, "values": {"electronic_permittivity": 4.15, "refractive_index": 2.04, "principal_refractive_indices": [1.991, 2.041, 2.075], "birefringence": 0.084, "reflectance_below_the_gap": 0.116, "electronic_polarisability_Å3_per_formula_unit": 6.77, "electronic_permittivity_tensor": [[4.31, 0, 0], [0, 4.17, 0], [0, 0, 3.96]], "born_charges_e": [{"site": "Mg1", "mean": 2.21, "tensor": [[2.27, 0, 0], [0, 2.55, 0], [0, 0, 1.81]]}, {"site": "Mg2", "mean": 2.22, "tensor": [[2.17, 0, 0], [0, 1.91, 0], [0, 0, 2.57]]}, {"site": "O", "mean": -2.28, "tensor": [[-2.03, 0, 0], [0, -2.23, 0], [0, 0, -2.57]]}, {"site": "S", "mean": -2.15, "tensor": [[-2.42, 0, 0], [0, -2.23, 0], [0, 0, -1.8]]}]}, "ground_state": {"method": "r²SCAN", "program": "dft", "energy_above_hull_meV_per_atom": 68, "magnetic_order": "none"}, "run_times": {"this_property": ["HSE06 single point (8 atoms, 24 k-points): 6 s on 16 vCPUs (AMD EPYC).", "HSE06 DFPT permittivity and Born charges with their ground state (8 atoms, 24 k-points, 256-point k-mesh for the field's response in a reduced basis, 720-point k-mesh for the sum of the electric susceptibility, 24-point k-mesh for the exact exchange in that response): 9.8 min on 16 vCPUs (AMD EPYC).", "Together these used 2.6 vCPU-hours."]}}